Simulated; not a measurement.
{"formula": "TiAg", "space_group": "P4/nmm", "property": "relaxed structure and ground state", "method": {"name": "r²SCAN+D3", "program": "dft", "in_general": "The crystal is relaxed with density functional theory in a plane-wave PAW code, using r²SCAN+D3, with spin. That is r²SCAN, a meta-GGA functional, with the D3(BJ) correction for dispersion forces. DFT starts from a learned potential's guess (PET-MAD or PET-OMat) where that lies near the starting structure, and from the starting structure too where the guess goes far. A few collinear magnetic orders are tried wherever a moment survives, and the relaxation keeps the starting symmetry unless such an order lowers it. All this is at 0 K, for perfectly ordered crystals, without zero-point energy, spin–orbit coupling or a Hubbard U. D3 adds an attraction between pairs of atoms, whose strength goes by their elements and their numbers of neighbours. It is used with Becke–Johnson damping and without its three-body term. D4 has one, but its pair terms differ too, since they depend on charges and have other fitted numbers. In the binding between layers, chains or molecules, that difference outweighed the triples in about half of 38 crystals that we compared. For some elements the pairs' strength can change abruptly with the number of neighbours, which put steps of up to 75 meV per atom in the energies of their measured crystals as we scaled the cells. Such steps turned up with Cr, Mn, Fe, Co, Ni, Ge, Mo, Tc, Ru, Pd, In, Sn, W, Re, Tl and Pb, though seldom with some of them."}, "structure": {"origin_choice": 2, "cell": {"a": 2.876, "c": 8.093}, "sites": [["Ti", "2c", 0.25, 0.25, 0.1163], ["Ag", "2c", 0.25, 0.25, 0.627]], "relaxed_in": "r²SCAN+D3", "starting_structure": "a calculated one from the Materials Project", "before_relaxation": {"space_group": "P4/nmm", "origin_choice": 2, "cell": {"a": 2.904, "c": 8.133}, "sites": [["Ti", "2c", 0.25, 0.25, 0.1165], ["Ag", "2c", 0.25, 0.25, 0.6267]]}}, "values": {"volume_Å3_per_atom": 16.73, "density_g_per_cm3": 7.73, "formation_energy_eV_per_atom": -0.055, "band_gap_eV": 0.0, "magnetic_order": "none"}, "notes_on_the_results": {"notes": ["Relaxed TiAg: space group P4/nmm, 4 atoms in the primitive cell, 16.73 Å³ per atom, 7.73 g/cm³", "Neighbours: Ti has 8 Ti (4 at 2.77 and 4 at 2.88 Å) and 4 Ag at 2.91 Å [cuboctahedron]. Ag has 8 Ag (4 at 2.88 and 4 at 2.89 Å) and 4 Ti at 2.91 Å [cuboctahedron].", "Formation energy: −0.055 eV per atom, from ω-Ti (space group P6/mmm; r²SCAN+D3 puts this form 22 meV per atom lower than hcp Ti) and fcc Ag (space group Fm-3m).", "Magnetism: no moments. No lower state came from starting with parallel spins.", "Band gap (r²SCAN+D3): none, so it is a metal. The density of states at the Fermi level, averaged over about 0.1 eV, is 0.33 per eV per atom."]}, "run_times": {"this_calculation": ["r²SCAN+D3 single point, 4 runs (4 atoms): from 4 s (128 k-points, spin-polarised) to 10 s (432 k-points, spin-polarised, light settings) on 4 vCPUs (AMD EPYC), summing to 25 s.", "r²SCAN+D3 relaxation (4 atoms, 588 k-points, 7 steps): 9 s on 4 vCPUs (AMD EPYC).", "r²SCAN+D3 relaxation (4 atoms, 3,072 k-points, 5 steps): 7 s on 16 vCPUs (AMD EPYC).", "r²SCAN+D3 single point with band energies (4 atoms, 726 k-points, bands at 288 k-points): 7 s on 4 vCPUs (AMD EPYC).", "s-dftd3, D3 dispersion energies at several volumes (4 atoms): 1 s on 4 vCPUs (AMD EPYC).", "Together these used 4.7 vCPU-minutes."]}}